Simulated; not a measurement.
{"formula": "Ni6Cu3Zn", "space_group": "Cm", "property": "plasma frequency and Fermi velocity", "method": {"name": "r²SCAN", "program": "The DFT code and BoltzTraP2 26.3.1", "known_error": "In our tests on 28 metals, its plasma frequencies missed the measured ones by 13% in the median and were mostly too high, most of all in the magnets Fe and FeSn, at 1.7 and 2.6 times the measured."}, "notes": ["BoltzTraP2 interpolated the bands from 1564 irreducible k-points. The sums over the Fermi surface are at 300 K, without spin–orbit coupling. The plasma frequency is Drude's, unscreened. All electrons are taken to have one mean free path λ, which isn't calculated. Correlations that make electrons heavier are left out.", "These are the figures of the magnetic order that is given, and can change much with that order.", "The remaining notes are on the crystal's structure and ground state.", "r²SCAN can give a metal moments that are too large, or that the real one lacks, and can choose the wrong order."], "values": {"plasma_frequency_eV": 5.06, "rms_fermi_velocity_1e5_m_per_s": 3.6, "resistivity_times_mean_free_path_1e-16_ohm_m2": 9.08, "lowest_plasma_frequency_eV": 4.44, "highest_plasma_frequency_eV": 5.92, "resistivity_times_mean_free_path_along_best_axis_1e-16_ohm_m2": 5.77, "resistivity_times_mean_free_path_along_worst_axis_1e-16_ohm_m2": 13.4, "spin_polarisation_of_current_percent": 62}, "structure": {"cell": {"a": 15.072, "b": 2.479, "c": 6.301, "beta": 109.08}, "sites": [["Ni", "2a", 0, 0, 0], ["Ni", "2a", 0.0622, 0, 0.4072], ["Ni", "2a", 0.125, 0, 0.8233], ["Ni", "2a", 0.4166, 0, 0.2164], ["Ni", "2a", 0.7037, 0, 0.6021], ["Ni", "2a", 0.8253, 0, 0.4258], ["Cu", "2a", 0.3511, 0, 0.7937], ["Cu", "2a", 0.6502, 0, 0.1926], ["Cu", "2a", 0.7708, 0, 0.0203], ["Zn", "2a", 0.4773, 0, 0.6305]], "relaxed_in": "r²SCAN", "starting_structure": "a calculated one from the Alexandria database"}, "ground_state": {"method": "r²SCAN", "program": "dft", "energy_above_hull_meV_per_atom": 97, "magnetic_order": "ferromagnetic"}, "notes_on_the_results": {"notes": ["The plasma frequency is 5.92 eV along b, 4.68 at 4° from the normal to the bc plane and 4.44 at 4° from c, with a root mean square of 5.06.", "The resistivity times λ is 5.77 × 10⁻¹⁶ Ω m² along b, 12.1 at 4° from the normal to the bc plane and 13.4 at 4° from c, with a harmonic mean of 9.08.", "The mean plasma frequency is 4.55 eV for the majority spin and 2.20 eV for the minority spin, which add in squares. In these sums the two spins have 0.20 and 0.64 states per eV and atom, with root-mean-square velocities of 6.70 and 1.80 × 10⁵ m/s. With one relaxation time, the current's spin polarisation is 62%, in favour of the majority spin."]}, "run_times": {"this_property": ["r²SCAN single point with band energies, 9 runs (10 atoms, 882 k-points, spin-polarised): from 53 s (bands at 287 k-points) to 3.5 min (bands at 320 k-points) on 16 vCPUs, summing to 14 min.", "BoltzTraP2, band interpolation and Boltzmann transport, 3 runs (10 atoms, 23 bands): from 32 s (574 irreducible k-points) to 44 s (1,564 irreducible k-points) on 4 vCPUs (AMD EPYC), summing to 1.9 min.", "Together these used 3.8 vCPU-hours."]}}